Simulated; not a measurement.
{"formula": "AgNbWO6", "space_group": "P-31c", "property": "band gap under pressure", "method": {"name": "r²SCAN, from cells of slightly less and more volume with the shape and atoms relaxed, at 0 K", "program": "dft", "known_error": "In our tests of r²SCAN on nine mostly stiff crystals without moments, the gap's dE/d ln V was on average 1.0 eV from the measured one and its dE/dP 7 meV per GPa, though a soft crystal's error per GPa can be many times that."}, "notes": ["The slopes leave out spin–orbit coupling, which can change them.", "The remaining notes are on the crystal's structure and ground state.", "r²SCAN puts Cu's and Ag's filled d levels too high, so such a compound's gap is typically 0.8 to 1.5 eV too narrow, and can close.", "With spin–orbit coupling a gap in r²SCAN is usually too narrow, so it needn't be nearer the real one than the gap without."], "values": {"gap_slope_with_pressure_meV_per_GPa": -53.7, "gap_slope_with_log_volume_eV": 3.27, "least_direct_gap_slope_with_log_volume_eV": 3.86, "hydrostatic_bulk_modulus_GPa": 60.9}, "structure": {"cell": {"a": 5.236, "c": 9.983}, "sites": [["Ag", "2b", 0, 0, 0], ["Nb", "2c", "1/3", "2/3", 0.25], ["W", "2d", "2/3", "1/3", 0.25], ["O", "12i", 0.0094, 0.3857, 0.6424]], "relaxed_in": "r²SCAN", "starting_structure": "a calculated one from the Alexandria database"}, "ground_state": {"method": "r²SCAN", "program": "dft", "energy_above_hull_meV_per_atom": 64, "band_gap_eV": 1.85, "band_gap_with_spin_orbit_eV": 1.73, "magnetic_order": "none"}, "notes_on_the_results": {"notes": ["With 2% less and more volume (steps of 0.02 in ln V), and the shape and atoms relaxed, the pressure changes by +1.31 and −1.12 GPa, which is a bulk modulus of 60.9 GPa. Each 1% of volume changes a by 0.08% and c by 0.84%.", "The r²SCAN gap changes by −63 meV when squeezed and by +68 meV when stretched, so dE/d ln V is 3.27 eV and dE/dP is −53.7 meV per GPa.", "The least direct gap changes by −75 meV when squeezed and by +79 meV when stretched, so its dE/d ln V is 3.86 eV and its dE/dP is −63.3 meV per GPa."]}, "run_times": {"this_property": ["r²SCAN relaxation in a fixed cell, 5 runs (18 atoms, 196 k-points): from 7 s (1 step) to 12 s (4 steps) on 16 vCPUs, summing to 48 s.", "r²SCAN single point with band energies, 3 runs (18 atoms, 48 k-points): from 13 s (bands at 31 k-points) to 15 s (bands at 33 k-points) on 4 vCPUs (AMD EPYC), summing to 43 s.", "Together these used 16 vCPU-minutes."]}}